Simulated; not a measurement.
{"formula": "Pb2OI2", "space_group": "C2/m", "property": "electric field gradients and quadrupole couplings", "method": {"name": "r²SCAN+rVV10", "program": "dft", "known_error": "In our tests on 74 crystals, 83 quadrupole couplings of various elements lay typically 10% from the measured ones, and within 25% four times in five, though small ones can be far off."}, "notes": ["The gradients are for atoms at rest. Vzz is the tensor's principal value of largest size. A coupling is the size of eQVzz/h, for the isotope's tabulated quadrupole moment Q (Stone, IAEA, INDC(NDS)-0833, 2021). A site's number counts its element's sites in the structure's order.", "Spin–orbit coupling is left out, which can move the gradients at and beside Pb and I. In our tests it moved some heavy elements' by next to nothing, and Bi's in Bi₂Se₃ by over half.", "We haven't compared a gradient at Pb1 and Pb2 with measurement, so the known error doesn't cover it.", "The remaining notes are on the crystal's structure and ground state.", "The gap in r²SCAN+rVV10 is typically 20 to 30% too narrow, by our tests.", "With spin–orbit coupling a gap in r²SCAN+rVV10 is usually too narrow, so it needn't be nearer the real one than the gap without."], "structure": {"cell": {"a": 13.206, "b": 6.571, "c": 9.584, "beta": 125.83}, "sites": [["Pb", "4i", 0.0595, 0, 0.3771], ["Pb", "4i", 0.3087, 0, 0.8795], ["O", "4i", 0.1204, 0, 0.6494], ["I", "4i", 0.1858, 0, 0.0909], ["I", "4i", 0.4079, 0, 0.6365]], "relaxed_in": "r²SCAN+rVV10", "starting_structure": "a calculated one from the Alexandria database"}, "values": {"sites": {"Pb1": {"Vzz_1e21_V_per_m2": -43.3, "asymmetry": 0.6}, "Pb2": {"Vzz_1e21_V_per_m2": -50.5, "asymmetry": 0.19}, "O": {"Vzz_1e21_V_per_m2": -5.73, "asymmetry": 0.41, "isotope": "17O", "quadrupole_coupling_size_MHz": 3.55, "highest_NQR_line_MHz": 1.03}, "I1": {"Vzz_1e21_V_per_m2": -23.9, "asymmetry": 0.74, "Vzz_axis": "at 83° to its shortest bond (to Pb)", "isotope": "127I", "quadrupole_coupling_size_MHz": 398, "highest_NQR_line_MHz": 110}, "I2": {"Vzz_1e21_V_per_m2": -15.9, "asymmetry": 0.71, "Vzz_axis": "at 83° to its shortest bond (to Pb)", "isotope": "127I", "quadrupole_coupling_size_MHz": 265, "highest_NQR_line_MHz": 73.5}}}, "ground_state": {"method": "r²SCAN+rVV10", "program": "dft", "energy_above_hull_meV_per_atom": 40, "magnetic_order": "none"}, "notes_on_the_results": {"notes": ["By Löwdin's projections, I1's p orbital along the axis of Vzz holds 1.89 electrons, and the two across it 1.71 each on average; I2's p orbital along the axis of Vzz holds 1.86 electrons, and the two across it 1.73 each on average. These counts move charge from anions to cations, so they compare only between sites with like neighbours, and to about 0.03 electron. In our tests an imbalance of under 0.2 electron followed the gradient poorly."]}, "run_times": {"this_property": ["r²SCAN+rVV10 single point with electric field gradients (10 atoms, 120 k-points): 16 s on 16 vCPUs (Intel Xeon).", "r²SCAN+rVV10 single point (10 atoms, 120 k-points): 8 s on 16 vCPUs (AMD EPYC).", "Together these used 6.4 vCPU-minutes."]}}